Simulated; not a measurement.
{"material": "amorphous Al₇₄B₂₆ oxide", "family": "silicate glasses and oxynitrides", "design": {"base": "Al", "second": "B", "second_percent": 26, "third": null, "third_percent": 0, "fourth": null, "fourth_percent": 0, "nitrogen": 0}, "nominal_atomic_percent": {"Al": 29.6, "B": 10.4, "O": 60.0}, "method": "One cell of this glass, which learned potentials quenched from the melt and DFT then relaxed. One cell's values scatter about the glass's. Springs kept the hot anions from pairing. So fast a quench leaves more disorder than a real glass has, and the composition may really crystallise or unmix. VASP then calculated the cells in r²SCAN+rVV10 at one k-point, without spin. A cell counts as relaxed if no force is over 0.15 eV/Å. A learned potential proposes how the ions follow a strain or a field, and directions in which it slides are pinned. That can leave one cell's modulus a fifth too high. The moduli are Voigt's averages, an upper bound. Neighbours are counted within 1.32 times the cation's usual distance to its three nearest anions, and their means are over the cations. The mean bond length averages each kind of bond's median. The formation energy is from the elements' crystals and molecules, whose runs had their own cutoff and k-meshes, with no correction. The electrons' responses are plain r²SCAN's. The spectrum is of independent electrons on a finer mesh, with the empty bands raised by HSE06's shift. Tauc's line is fitted where α is 30,000 to 200,000 per cm, and no gap is given where it ends well below the cells' lowest transitions. The index is at 633 nm, from ε∞ in a finite field, with that spectrum's dispersion.", "check_against_measurements": {"summary": "Against measurements on dense films and bulk glasses of oxides and oxynitrides, this method's mean error, and its root-mean-square error in a change, were: density 1% low and 5% (45 cases); Young's modulus 18% low and 21% (29 cases); index 1% high and 3% (34 cases); dielectric constant κ 3% low and 37% (76 cases); Tauc gap 13% low and 23% (31 cases, and 1 with no value). Over amorphous materials of all sorts, they were 1% high and 2% for 50 bond lengths, and 1% high and 13% for 53 coordination numbers. No formation energy or thermal conductivity was compared.", "properties": {"density": {"bar": "met", "least_change_taken_as_resolved": "12%"}, "Young's modulus": {"bar": "missed, with an error in a change of 21% (23% among films), against a bar of 11% and 64% for predicting no change", "least_change_taken_as_resolved": "26%"}, "refractive index": {"bar": "missed, with an error in a change of 4.1% among films, against a bar of 3.5% and 19% for predicting no change", "least_change_taken_as_resolved": "7%"}, "dielectric constant κ": {"bar": "missed, with an error in a change of 37% (45% among films), against a bar of 15% and 90% for predicting no change", "least_change_taken_as_resolved": "57%"}, "Tauc gap": {"bar": "missed, with an error in a change of 23%, against a bar of 9% and 39% for predicting no change", "least_change_taken_as_resolved": "26%"}, "mean bond length": {"bar": "missed, with an error in a change of 2.7% among films, against a bar of 2% and 22% for predicting no change", "least_change_taken_as_resolved": "4%"}, "mean coordination number": {"bar": "missed, with an error in a change of 13% (15% among films), against a bar of 10% and 69% for predicting no change", "least_change_taken_as_resolved": "17%"}}}, "atoms_in_the_cell": {"Al": 30, "B": 10, "O": 60}, "density_g_per_cm3": 2.959, "youngs_modulus_gpa": 146.25, "mean_coordination": 4.175, "mean_bond_length_angstrom": 1.731, "formation_energy_ev_per_atom": -3.048, "bulk_modulus_gpa": 113.473, "shear_modulus_gpa": 56.898, "failures": [], "structure_from_the_learned_potential": {"cubic_cell_side_angstrom": 10.169, "positions_angstrom": {"Al": [[6.241, 6.03, 1.524], [5.364, 8.203, 5.27], [3.673, 7.06, 7.113], [7.557, 8.013, 2.877], [8.125, 5.341, 6.266], [0.969, 1.454, 5.765], [4.601, 3.366, 2.555], [5.9, 5.767, 4.413], [0.938, 5.875, 8.111], [4.975, 9.44, 9.795], [7.428, 3.114, 5.11], [9.635, 3.139, 7.808], [1.677, 6.802, 3.695], [2.008, 3.624, 3.605], [5.261, 4.391, 7.488], [4.412, 2.678, 5.563], [3.052, 0.775, 1.704], [3.015, 9.847, 7.583], [8.44, 9.936, 5.478], [6.96, 3.636, 9.865], [2.847, 5.612, 1.102], [0.205, 9.323, 3.798], [4.247, 8.157, 2.253], [4.278, 2.155, 9.617], [7.954, 9.283, 9.823], [9.332, 1.802, 10.114], [2.07, 4.47, 6.171], [1.322, 8.484, 9.125], [7.816, 6.216, 8.886], [2.99, 9.652, 4.679]], "B": [[10.017, 0.207, 7.939], [0.152, 5.471, 0.14], [1.765, 2.335, 9.851], [9.955, 8.782, 1.288], [6.221, 0.585, 5.73], [9.23, 7.899, 7.495], [9.348, 6.063, 2.302], [4.797, 6.61, 9.399], [7.187, 2.861, 2.641], [9.568, 2.467, 2.601]], "O": [[8.825, 6.886, 6.6], [3.949, 8.71, 6.391], [6.52, 0.002, 9.957], [7.998, 6.33, 2.293], [0.377, 7.554, 7.976], [7.399, 4.957, 4.735], [10.049, 1.467, 7.225], [1.212, 10.016, 8.296], [0.488, 2.73, 9.473], [9.22, 0.261, 9.209], [5.419, 7.793, 9.276], [1.509, 5.666, 9.968], [8.674, 3.645, 6.367], [8.619, 8.918, 4.006], [4.843, 6.451, 5.723], [5.489, 3.289, 8.971], [6.142, 2.698, 3.482], [6.973, 3.185, 1.36], [10.011, 0.536, 4.817], [6.564, 7.392, 4.243], [9.277, 9.335, 7.023], [4.477, 5.89, 8.276], [0.504, 9.488, 2.14], [0.406, 8.067, 0.326], [8.524, 8.748, 1.299], [4.338, 8.751, 3.901], [5.914, 3.469, 6.063], [2.926, 4.164, 2.021], [0.596, 2.948, 2.833], [1.975, 5.256, 4.456], [8.314, 2.884, 9.086], [0.715, 4.323, 7.385], [2.24, 6.119, 6.932], [9.504, 5.552, 9.2], [2.643, 0.577, 3.36], [4.115, 0.519, 8.77], [3.891, 9.427, 1.08], [2.399, 0.478, 6.091], [4.959, 1.003, 5.676], [4.375, 2.015, 1.27], [2.834, 6.976, 2.297], [9.892, 5.181, 1.376], [5.389, 5.121, 2.806], [10.169, 6.741, 3.117], [2.803, 2.995, 9.316], [6.967, 5.311, 7.639], [3.643, 3.778, 6.736], [8.203, 7.917, 8.691], [2.951, 8.212, 8.562], [5.967, 7.767, 1.853], [3.694, 3.066, 4.036], [8.402, 2.874, 3.366], [6.584, 9.422, 5.871], [1.855, 1.276, 0.532], [1.607, 8.407, 4.477], [4.456, 6.07, 0.464], [7.408, 1.301, 5.532], [6.96, 5.419, 0.025], [9.189, 1.629, 1.608], [1.49, 2.999, 5.288]]}}, "structure_relaxed_by_dft": {"cubic_cell_side_angstrom": 10.176, "positions_angstrom": {"Al": [[6.248, 6.04, 1.519], [5.37, 8.207, 5.273], [3.675, 7.06, 7.105], [7.564, 8.022, 2.876], [8.13, 5.335, 6.267], [0.975, 1.454, 5.776], [4.597, 3.379, 2.552], [5.901, 5.778, 4.404], [0.942, 5.874, 8.113], [4.988, 9.46, 9.822], [7.429, 3.114, 5.104], [9.641, 3.141, 7.809], [1.684, 6.803, 3.699], [2.019, 3.627, 3.61], [5.266, 4.387, 7.494], [4.416, 2.682, 5.566], [3.049, 0.778, 1.717], [3.014, 9.843, 7.599], [8.451, 9.938, 5.48], [6.966, 3.653, 9.864], [2.854, 5.622, 1.099], [0.219, 9.336, 3.807], [4.256, 8.168, 2.263], [4.278, 2.157, 9.625], [7.959, 9.289, 9.841], [9.321, 1.804, 10.12], [2.071, 4.472, 6.174], [1.325, 8.477, 9.14], [7.828, 6.221, 8.876], [3.002, 9.66, 4.695]], "B": [[10.027, 0.206, 7.952], [0.144, 5.455, 0.133], [1.76, 2.339, 9.861], [9.962, 8.785, 1.295], [6.226, 0.584, 5.709], [9.231, 7.907, 7.502], [9.35, 6.05, 2.302], [4.8, 6.625, 9.397], [7.188, 2.875, 2.635], [9.579, 2.48, 2.61]], "O": [[8.808, 6.885, 6.619], [3.951, 8.716, 6.391], [6.531, 0.015, 9.998], [7.999, 6.33, 2.301], [0.373, 7.556, 7.985], [7.389, 4.956, 4.744], [10.067, 1.471, 7.237], [1.212, 10.011, 8.31], [0.478, 2.736, 9.488], [9.224, 0.258, 9.224], [5.412, 7.819, 9.283], [1.507, 5.671, 9.979], [8.682, 3.639, 6.363], [8.636, 8.918, 4.009], [4.841, 6.456, 5.712], [5.488, 3.297, 8.985], [6.145, 2.704, 3.479], [6.974, 3.205, 1.352], [10.025, 0.535, 4.828], [6.567, 7.402, 4.237], [9.279, 9.343, 7.03], [4.5, 5.904, 8.265], [0.504, 9.496, 2.147], [0.405, 8.066, 0.334], [8.524, 8.748, 1.307], [4.349, 8.766, 3.907], [5.926, 3.445, 6.084], [2.927, 4.176, 2.025], [0.601, 2.96, 2.849], [1.977, 5.259, 4.463], [8.312, 2.886, 9.085], [0.72, 4.319, 7.387], [2.239, 6.123, 6.929], [9.508, 5.546, 9.19], [2.639, 0.571, 3.373], [4.121, 0.517, 8.784], [3.893, 9.44, 1.091], [2.4, 0.472, 6.109], [4.961, 1.002, 5.646], [4.369, 2.024, 1.275], [2.846, 6.986, 2.302], [9.866, 5.161, 1.36], [5.397, 5.126, 2.798], [0.019, 6.722, 3.103], [2.801, 2.996, 9.316], [6.971, 5.3, 7.643], [3.648, 3.783, 6.738], [8.204, 7.927, 8.712], [2.946, 8.202, 8.558], [5.971, 7.778, 1.847], [3.706, 3.076, 4.038], [8.406, 2.896, 3.367], [6.592, 9.424, 5.872], [1.864, 1.277, 0.538], [1.613, 8.41, 4.483], [4.461, 6.072, 0.455], [7.419, 1.296, 5.508], [6.965, 5.439, 0.015], [9.192, 1.641, 1.614], [1.504, 2.994, 5.295]]}}, "run_times": ["melt and quench on the learned potential PET-MAD-S 1.6 (with VASP's single points, to correct its pressure), 6 runs (100 atoms): 2,738 to 7,703 s each on 4 vCPUs (AMD EPYC, Intel Xeon).", "r²SCAN+rVV10 relaxation in VASP, 6 runs (100 atoms): 159 to 470 s each on 16 vCPUs (AMD EPYC, Intel Xeon).", "r²SCAN response to a field in VASP, 4 runs (100 atoms): 273 to 833 s each on 16 vCPUs (AMD EPYC, Intel Xeon).", "r²SCAN+rVV10 force constants in VASP, 4 runs (100 atoms): 369 to 530 s each on 16 vCPUs (AMD EPYC, Intel Xeon).", "r²SCAN+rVV10 elastic constants in VASP, 6 runs (100 atoms): 475 to 776 s each on 16 vCPUs (AMD EPYC, Intel Xeon).", "HSE06 levels in VASP, 4 runs (100 atoms): 90 to 142 s each on 16 vCPUs (AMD EPYC, Intel Xeon).", "r²SCAN optical spectrum in VASP, 4 runs (100 atoms): 263 to 770 s each on 16 vCPUs (AMD EPYC, Intel Xeon)."]}